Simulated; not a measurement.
{"formula": "NbON", "space_group": "P2_1/c", "property": "point defect", "of": {"defect": "Si on N's site"}, "method": {"name": "HSE06 supercell at one k-point, with the atoms held where r²SCAN left them after a search in PBEsol, and corrected for its size", "program": "VASP 6.6.1, with our DFT code for the band gap and the permittivities, and pydefect 0.10.1 for the correction", "known_error": "Only two deep acceptors' levels were checked, which were 0.06 and 0.13 eV deeper than measured."}, "notes": ["Charges from +3 to −1 were calculated, in a supercell of 96 atoms whose images lie 10.4 Å apart. There, at one mean-value k-point, away from Γ, VASP relaxed 17 defect structures with PBEsol, and then, with r²SCAN, the best at each charge that the defect held. A relaxation stops, often at its first step in the second functional, once it is predicted to gain under 4 meV more in the first or 8 meV in the second, and that gain is counted. One that runs out of steps may have up to 50 meV left. The size correction (after Kumagai and Oba) uses a static permittivity of 22 to 40 by axis.", "In such a compound of Nb, HSE06's gap may be too wide as well as too narrow, and the levels' depths err with it.", "The remaining notes are on the crystal's structure and ground state.", "The gap in r²SCAN is typically 20 to 30% too narrow, by our tests."], "caution": "Some of these results are doubtful; see the notes after them.", "structure": {"cell": {"a": 4.982, "b": 5.04, "c": 5.197, "beta": 99.72}, "sites": [["Nb", "4e", 0.2074, 0.0483, 0.2804], ["O", "4e", 0.4394, 0.1782, 0.6503], ["N", "4e", 0.0547, 0.7451, 0.5253]], "relaxed_in": "r²SCAN", "starting_structure": "a measured one from the Crystallography Open Database"}, "values": {"host_band_gap_eV": 2.76, "stable_charges": null, "transition_levels": [{"charges": "+3/+2", "above_valence_band_eV": null, "below_conduction_band_eV": null}, {"charges": "+2/+1", "above_valence_band_eV": null, "below_conduction_band_eV": null}, {"charges": "+1/0", "above_valence_band_eV": null, "below_conduction_band_eV": null}]}, "ground_state": {"method": "r²SCAN", "program": "our DFT code", "energy_above_hull_meV_per_atom": 0, "magnetic_order": "none"}, "notes_on_the_results": {"notes": ["VASP then ran HSE06 on three of the defect's structures and on the perfect cell, with the atoms held. Those are the states that were stable in r²SCAN or might become so, and the hybrid hasn't tested any other charge. The valence-band top is the perfect cell's highest level, moved by r²SCAN's step from its k-point to the true top, and the gap of 2.8 eV is HSE06's by our DFT code.", "A carrier that is widely spread in r²SCAN isn't shown to be localised in the hybrid. In so small a cell its exchange with itself and the size correction then make its level too deep, so that isn't settled.", "As the Fermi level rises through the gap, the defect's charge seems to go from +3 to +2, then +1, then 0. (+3/+2) isn't settled, and came out 2.15 eV above the valence-band top and 0.62 eV below the conduction-band bottom. (+2/+1) isn't settled: at a charge of +1, a further electron may well be held like the one before it, but this method can't show by how much. (+1/0) isn't settled: at a charge of +1, a further electron may well be held like the one before it, but this method can't show by how much. It isn't known whether the defect can turn negative.", "Counting from the valence-band top, the study from r²SCAN's energies, in the same gap, has (+3/+2) at 2.39 eV; (+2/+1) not settled; (+1/0) not settled. Not all of that study's levels are settled.", "At a charge of +2, with one unpaired electron and 40% of the atoms' spin on one Nb, it has 2 O at 1.68 Å and 1 N at 1.78 Å, where N had 4 Nb at 2.04 to 2.20 Å (of which 4 Nb are now 2.59 to 4.01 Å away), and lies 1.9 Å off the site. At a charge of +3, it has 2 O at 1.67 Å and 1 N at 1.79 Å, where N had 4 Nb at 2.04 to 2.20 Å (of which 4 Nb are now 2.62 to 4.05 Å away), and lies 1.9 Å off the site.", "Not every starting structure settled in the search for a distortion that traps an electron at a charge of +1, so a lower state at a charge of 0 may have been missed.", "These further numbers aren't settled. By HSE06's own states, at +3, +2 and +1, (+2/+1) lies 0.13 eV inside the conduction band. The energy of so spread an electron depends on the cell. At its one k-point, the perfect crystal's lowest empty level lies 0.03 eV above the conduction-band bottom, and the electron gains up to 0.13 eV by exchange with itself.", "No charge more positive than +3 was calculated, though it may reach one, so a level may be missing. Only the nearest neighbours are listed, so longer bonds may be left out."]}, "run_times": {"this_property": ["Our DFT code, r²SCAN single point (12 atoms, 80 k-points): 10 s on 4 vCPUs (Intel Xeon Platinum 8488C).", "Our DFT code, HSE06 single point with band energies (12 atoms, 80 k-points, bands at 5 k-points): 65 s on 16 vCPUs (AMD EPYC).", "Our DFT code, r²SCAN single point with band energies (12 atoms, 160 k-points, bands at 4 k-points): 11 s on 4 vCPUs (AMD EPYC).", "Our DFT code, r²SCAN DFPT Γ-point phonons, permittivity and Born charges with their ground state (12 atoms, 120 k-points, further k-points of its own for the field's response): 26 s on 16 vCPUs (AMD EPYC).", "pydefect, finite-size charge corrections, 21 runs: 2 to 3 s each on 4 vCPUs, summing to 50 s.", "Its runs, timed or not, include those on the perfect crystal, and the semilocal search for the defect's structures."]}}